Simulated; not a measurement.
{"formula": "ZrTiSi2", "space_group": "Pmn2_1", "property": "plasma frequency and Fermi velocity", "method": {"name": "r²SCAN", "program": "The DFT code and BoltzTraP2 26.3.1", "known_error": "In our tests on 28 metals, its plasma frequencies missed the measured ones by 13% in the median and were mostly too high, most of all in the magnets Fe and FeSn, at 1.7 and 2.6 times the measured."}, "notes": ["BoltzTraP2 interpolated the bands from 1796 irreducible k-points. The sums over the Fermi surface are at 300 K, without spin–orbit coupling. The plasma frequency is Drude's, unscreened. All electrons are taken to have one mean free path λ, which isn't calculated. Correlations that make electrons heavier are left out."], "structure": {"cell": {"a": 3.713, "b": 6.755, "c": 5.173}, "sites": [["Zr", "2a", 0, 0.076, 0], ["Ti", "2a", 0, 0.5744, 0.2479], ["Si", "2a", 0, 0.2224, 0.5145], ["Si", "2a", 0, 0.6907, 0.7339]], "relaxed_in": "r²SCAN", "starting_structure": "a calculated one from the Open Quantum Materials Database"}, "values": {"plasma_frequency_eV": 2.52, "rms_fermi_velocity_1e5_m_per_s": 4.08, "resistivity_times_mean_free_path_1e-16_ohm_m2": 32.8, "lowest_plasma_frequency_eV": 2.49, "highest_plasma_frequency_eV": 2.53, "resistivity_times_mean_free_path_along_best_axis_1e-16_ohm_m2": 31.9, "resistivity_times_mean_free_path_along_worst_axis_1e-16_ohm_m2": 34.4}, "ground_state": {"method": "r²SCAN", "program": "dft", "energy_above_hull_meV_per_atom": 20, "magnetic_order": "none"}, "notes_on_the_results": {"notes": ["The plasma frequency is 2.53 eV along b, 2.53 along c and 2.49 along a, with a root mean square of 2.52. On their own k-mesh, these sums have 0.24 states per eV and atom at the Fermi level.", "The resistivity times λ is 31.9 × 10⁻¹⁶ Ω m² along a, 32.2 along b and 34.4 along c, with a harmonic mean of 32.8."]}, "run_times": {"this_property": ["r²SCAN single point with band energies (8 atoms, 360 k-points, bands at 105 k-points): 25 s on 4 vCPUs (AMD EPYC).", "r²SCAN single point with band energies, 6 runs (8 atoms, 360 k-points): from 13 s (bands at 260 k-points) to 36 s (bands at 1,796 k-points) on 16 vCPUs (AMD EPYC), summing to 1.8 min.", "BoltzTraP2, band interpolation and Boltzmann transport, 4 runs (8 atoms, 5 bands): from 3 s (105 irreducible k-points) to 21 s (1,796 irreducible k-points) on 4 vCPUs (AMD EPYC), summing to 31 s.", "Together these used 33 vCPU-minutes."]}}